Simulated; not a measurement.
{"formula": "BiMnSn2Se5", "space_group": "Cmc2_1", "property": "magnetic moments under pressure", "method": {"name": "r²SCAN+rVV10, from cells of slightly less and more volume with the shape and atoms relaxed, at 0 K", "program": "dft", "known_error": "In our tests of r²SCAN on three strongly magnetic metals, the net moment's fall with pressure was within 12% of the measured one in two of them, but three times too small in YFe₂, and in 29 crystals whose d ln m/d ln V was 1 or more, another meta-GGA found no magnetic order in half, and typically differed by a factor of two in the rest."}, "notes": ["Its molecules, chains or layers are only weakly bound to one another, so the modulus, and any slope per GPa, is rough.", "The values leave out spin–orbit coupling.", "The remaining notes are on the crystal's structure and ground state.", "Without a U, r²SCAN+rVV10 can turn an insulating sulfide or selenide with moments into a metal, as r²SCAN did GaV₄S₈ in our tests, though most such metals had no gap in HSE06 either.", "r²SCAN+rVV10 can give a metal moments that are too large, or that the real one lacks, and can choose the wrong order."], "structure": {"cell": {"a": 4.079, "b": 18.445, "c": 12.831}, "sites": [["Bi", "4a", 0, 0.2032, 0], ["Mn", "4a", 0, 0.431, 0.3331], ["Sn", "4a", 0, 0.09, 0.3092], ["Sn", "4a", 0, 0.1434, 0.6547], ["Se", "4a", 0, 0.0321, 0.9369], ["Se", "4a", 0, 0.2895, 0.659], ["Se", "4a", 0, 0.2987, 0.3356], ["Se", "4a", 0, 0.354, 0.0029], ["Se", "4a", 0, 0.4764, 0.6967]], "relaxed_in": "r²SCAN+rVV10", "starting_structure": "a calculated one from the Alexandria database"}, "values": {"log_moment_slope_with_log_volume": 0.1, "hydrostatic_bulk_modulus_GPa": 22.5}, "ground_state": {"method": "r²SCAN+rVV10", "program": "dft", "energy_above_hull_meV_per_atom": 101, "magnetic_order": "ferromagnetic"}, "notes_on_the_results": {"notes": ["With 2% less and more volume (steps of 0.02 in ln V), and the shape and atoms relaxed, in the same magnetic order, the pressure changes by +0.48 and −0.42 GPa, which is a bulk modulus of 22.5 GPa. Each 1% of volume changes a by 0.14%, b by 0.33% and c by 0.53%.", "The integral of the spin density's size, which is 0.53 μB per atom, changes by −0.20% when squeezed and by +0.21% when stretched, so d ln m/d ln V is 0.10. The net moment changes by +0.003 and −0.004 μB per formula unit."]}, "run_times": {"this_property": ["r²SCAN+rVV10 relaxation in a fixed cell, 6 runs (18 atoms, 180 k-points, spin-polarised): from 4.1 min (5 steps) to 7.1 min (8 steps) on 16 vCPUs (Intel Xeon), summing to 31 min."]}}